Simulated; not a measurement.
{"formula": "TiCuZn", "space_group": "P-6m2", "property": "plasma frequency and Fermi velocity", "method": {"name": "r²SCAN", "program": "The DFT code and BoltzTraP2 26.3.1", "known_error": "In our tests on 28 metals, its plasma frequencies missed the measured ones by 13% in the median and were mostly too high, most of all in the magnets Fe and FeSn, at 1.7 and 2.6 times the measured."}, "notes": ["BoltzTraP2 interpolated the bands from 351 irreducible k-points. The sums over the Fermi surface are at 300 K, without spin–orbit coupling. The plasma frequency is Drude's, unscreened. All electrons are taken to have one mean free path λ, which isn't calculated. Correlations that make electrons heavier are left out."], "values": {"plasma_frequency_eV": 4.28, "rms_fermi_velocity_1e5_m_per_s": 4.04, "resistivity_times_mean_free_path_1e-16_ohm_m2": 11.5, "lowest_plasma_frequency_eV": 2.49, "highest_plasma_frequency_eV": 6.53, "resistivity_times_mean_free_path_along_best_axis_1e-16_ohm_m2": 5.24, "resistivity_times_mean_free_path_along_worst_axis_1e-16_ohm_m2": 28.6}, "structure": {"cell": {"a": 4.269, "c": 2.619}, "sites": [["Ti", "1a", 0, 0, 0], ["Cu", "1d", "1/3", "2/3", 0.5], ["Zn", "1f", "2/3", "1/3", 0.5]], "relaxed_in": "r²SCAN", "starting_structure": "a calculated one from the Alexandria database"}, "ground_state": {"method": "r²SCAN", "program": "dft", "energy_above_hull_meV_per_atom": 53, "magnetic_order": "none"}, "notes_on_the_results": {"notes": ["The plasma frequency is 2.49 eV in the ab plane and 6.53 along c, with a root mean square of 4.28. On their own k-mesh, these sums have 0.59 states per eV and atom at the Fermi level.", "The resistivity times λ is 28.6 × 10⁻¹⁶ Ω m² in the ab plane and 5.24 along c, with a harmonic mean of 11.5."]}, "run_times": {"this_property": ["r²SCAN single point with band energies, 3 runs (3 atoms, 1,215 k-points): from 11 s (bands at 160 k-points) to 14 s (bands at 320 k-points) on 4 vCPUs (AMD EPYC), summing to 37 s.", "BoltzTraP2, band interpolation and Boltzmann transport, 2 runs (3 atoms, 4 bands): 6 s (160 irreducible k-points) and 8 s (351 irreducible k-points) on 4 vCPUs (AMD EPYC).", "Together these used 3.4 vCPU-minutes."]}}